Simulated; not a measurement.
{"formula": "EuSi6", "space_group": "Cmcm", "property": "relaxed structure and formation energy", "method": {"name": "r²SCAN", "program": "dft", "known_error": "On alloys and other crystals with few anions or none in our tests, it missed measured formation enthalpies by 0.05 eV per atom and volumes by 1.5% on average. Its competing phases and elements may have used one too. Put on one zero, their energies agreed within 0.13 meV per atom in nine of ten, but about one magnetic run in fifty ended in another state."}, "notes": ["A learned potential took the relaxation's first steps, and DFT finished it. No distortion of lower symmetry was looked for, except any that an order of spins or orbitals brings, so the crystal may be unstable against one.", "The hull is built from a list of measured and predicted phases of these elements, in the same method. Most of those were relaxed by a learned potential and then loosely by DFT, which in a few left the potential's cell as it was.", "The states at the Fermi level are averaged over about 0.1 eV.", "A label such as Si1 counts that element's sites, in the structure's order.", "Our list of phases has no other structure of this formula, so none was compared.", "r²SCAN puts Eu's filled 4f levels too high, which narrows the gap of a compound of divalent Eu or closes it, and its volume can be 5% too small.", "r²SCAN can choose the wrong magnetic order in a metal."], "caution": "Some of these results are doubtful; see the notes after them.", "values": {"formation_energy_eV_per_atom": -0.099, "energy_above_hull_meV_per_atom": 146, "cohesive_energy_eV_per_atom": 4.41, "band_gap_eV": 0.0, "states_at_fermi_level_per_eV_per_atom": 0.3, "unenhanced_sommerfeld_coefficient_mJ_per_K2_per_mol_of_atoms": 0.71, "density_g_per_cm3": 4.04, "volume_Å3_per_atom": 18.83, "magnetic_order": "ferromagnetic", "kind_of_order_is_decided_in_this_method": false, "net_moment_μB_per_formula_unit": 7.13, "dimensions_of_bonding": 3, "is_polar": false, "nearest_neighbours_Å": {"Si–Si": 2.36, "Eu–Si": 3.12}, "neighbours": {"Eu": "18 Si at 3.12 to 3.53 Å", "Si1": "4 Si (2 at 2.36 and 2 at 2.43 Å) and 3 Eu (1 at 3.12 and 2 at 3.36 Å)", "Si2": "4 Si (1 at 2.36, 2 at 2.39 and 1 at 2.41 Å) and 3 Eu (2 at 3.31 and 1 at 3.37 Å) [1 more Si at 3.21 Å]", "Si3": "4 Si (2 at 2.41 and 2 at 2.43 Å) and 3 Eu (2 at 3.47 and 1 at 3.53 Å) [2 more Si at 3.21 to 3.45 Å]"}, "lowest_mixture_of_other_formulas": [{"formula": "Si", "share_of_atoms": 0.571}, {"formula": "EuSi2", "space_group": "I4_1/amd", "share_of_atoms": 0.429, "formation_energy_eV_per_atom": -0.571, "structure_is_from": "the Materials Project"}], "energy_above_that_mixture_meV_per_atom": 146}, "structure": {"cell": {"a": 4.424, "b": 10.255, "c": 11.62}, "sites": [["Eu", "4c", 0, 0.2225, 0.25], ["Si", "8f", 0, 0.0593, 0.6485], ["Si", "8f", 0, 0.2536, 0.5389], ["Si", "8f", 0, 0.4772, 0.6016]], "relaxed_in": "r²SCAN", "before_relaxation": {"source": "a calculated one from the Materials Project", "space_group": "Cmcm", "cell": {"a": 4.499, "b": 10.185, "c": 11.549}, "sites": [["Eu", "4c", 0, 0.227, 0.25], ["Si", "8f", 0, 0.0563, 0.6471], ["Si", "8f", 0, 0.2528, 0.5373], ["Si", "8f", 0, 0.4779, 0.6027]]}}, "measured": ["The measured Néel temperature is 11.2 K, by magnetisation measurements (Wosylus et al., Solid State Sciences, 2006)."], "notes_on_the_results": {"notes": ["The formation energy is relative to distorted bcc Eu (antiferromagnetic in r²SCAN) and diamond Si.", "The relaxed crystal is itself among the listed phases, one from the Materials Project, and the Materials Project or the COD lists a sample in its space group.", "The magnetic order is undecided, since the lowest states are too close to rank with confidence."]}, "run_times": {"relaxation_and_ground_state": ["r²SCAN single point (14 atoms, 30 k-points, spin-polarised): 11 s on 4 vCPUs (AMD EPYC).", "r²SCAN single point, 13 runs (spin-polarised): from 12 s (14 atoms, 160 k-points, light settings) to 43 s (28 atoms, 192 k-points) on 16 vCPUs (AMD EPYC), summing to 4.4 min.", "r²SCAN relaxation, 4 runs (spin-polarised): from 24 s (14 atoms, 180 k-points, 7 steps) to 2.3 min (28 atoms, 192 k-points, 7 steps) on 16 vCPUs (AMD EPYC), summing to 5.0 min.", "r²SCAN single point with band energies (14 atoms, 384 k-points, bands at 182 k-points, spin-polarised): 43 s on 16 vCPUs (AMD EPYC).", "Together these used 2.7 vCPU-hours."]}}